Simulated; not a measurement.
{"formula": "La2CoInO6", "space_group": "P2_1/c", "property": "effective masses", "method": {"name": "r²SCAN+U without spin–orbit coupling or phonons, as the bare bands' conductivity masses, averaged over each edge's carriers at 300 K", "program": "The DFT code and BoltzTraP2 26.3.1"}, "notes": ["A carrier's mass is the harmonic mean over directions.", "The distance to the next band is the least at one k-point, among the states within 0.1 eV of the edge.", "Spin–orbit coupling on its heavy atoms can change the masses markedly.", "Coordinates of k are in the reciprocal axes of the conventional cell.", "The remaining notes are on the crystal's structure and ground state.", "In a compound of low-spin Fe, Co or Ni without moments, the gap in r²SCAN+U can be too wide as well as too narrow."], "caution": "Some of these results are doubtful; see the notes after them.", "structure": {"cell": {"a": 5.593, "b": 5.638, "c": 9.658, "beta": 124.84}, "sites": [["La", "4e", 0.2393, 0.0384, 0.7491], ["Co", "2a", 0, 0, 0], ["In", "2d", 0.5, 0, 0.5], ["O", "4e", 0.1507, 0.224, 0.4527], ["O", "4e", 0.2298, 0.7007, 0.4551], ["O", "4e", 0.3217, 0.0206, 0.2365]], "relaxed_in": "r²SCAN+U (U = 2.3 eV on Co)", "starting_structure": "a calculated one from the Alexandria database"}, "values": {"electron_mass_mₑ": 1.4, "electron_masses_by_direction_mₑ": {"along b": 1.3, "at 3° from the normal to the ab plane": 1.3, "at 3° from a": 1.5}, "electron_density_of_states_mass_mₑ": 1.9, "effective_density_of_conduction_states_at_300_K_per_cm3": 6.4e+19, "conduction_bottom_at": "Γ", "distance_to_the_next_conduction_band_eV": 0.0, "hole_mass_mₑ": 5.1, "hole_masses_by_direction_mₑ": {"along b": 4.1, "along a": 4.4, "normal to the ab plane": 8.9}, "hole_density_of_states_mass_mₑ": 9.6, "effective_density_of_valence_states_at_300_K_per_cm3": 7.5e+20, "valence_top_at": "zone-boundary point k = (0.5, 0.5, −0.5)", "distance_to_the_next_valence_band_eV": 0.0}, "ground_state": {"method": "r²SCAN+U", "program": "dft", "energy_above_hull_meV_per_atom": 28, "magnetic_order": "none"}, "notes_on_the_results": {"notes": ["Two bands meet at the valence top, to within 5 meV."], "on_the_method": {"known_error": "We have no test on bands as narrow as its holes', whose masses depend strongly on the functional and the U, and whose real carriers often hop as small polarons."}}, "run_times": {"this_property": ["r²SCAN+U single point with band energies, 5 runs (20 atoms, 150 k-points): from 11 s (bands at 67 k-points) to 49 s (bands at 320 k-points) on 16 vCPUs, summing to 2.7 min.", "BoltzTraP2, band interpolation and Boltzmann transport (20 atoms, 8 bands, 592 irreducible k-points): 6 s on 4 vCPUs (AMD EPYC).", "Together these used 44 vCPU-minutes."]}}